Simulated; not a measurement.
{"formula": "Bi2TeS2", "space_group": "R3m", "property": "point defect", "of": {"defect": "interstitial S"}, "method": {"name": "HSE06 supercell at one k-point, with the atoms held where r²SCAN+rVV10 left them after a search in PBEsol, and corrected for its size", "program": "VASP 6.6.1, with our DFT code for the band gap and the permittivities, our DFT code for the step to the valence-band top, and pydefect 0.10.1 for the correction", "known_error": "This sort of defect wasn't checked systematically, but donors' levels deeper than 0.1 eV were 0.3 eV from measured ones on average, and anion vacancies' 0.5 eV. Any check of this hybrid's levels against measurement, here or in the notes, used r²SCAN's step from the supercell's highest filled level to the valence-band top. None was repeated with the hybrid's own step, which is used here. That step is calculated in our DFT code, and is taken to be the same in VASP."}, "notes": ["Charges from +4 to −2 were calculated, in a supercell of 50 atoms whose images lie 10.9 Å apart. There, at one mean-value k-point, away from Γ, VASP relaxed 59 defect structures with PBEsol, and then, with r²SCAN+rVV10, the best at each charge that the defect held. A relaxation stops, often at its first step in the second functional, once it is predicted to gain under 4 meV more in the first or 8 meV in the second, and that gain is counted. One that runs out of steps may have up to 50 meV left. The size correction (after Kumagai and Oba) uses a static permittivity of 14 to 89 by axis.", "Only its likeliest places were calculated, so a lower one may have been missed. Only the nearest neighbours are listed, so longer bonds may be left out.", "Each charge's spin was chosen at a k-point that splits degenerate levels, and in PBEsol unless another came close there, so a higher one may be the true one.", "The remaining notes are on the crystal's structure and ground state.", "The ground state's two gaps alone don't show whether spin–orbit coupling has inverted the bands.", "Without spin–orbit coupling, the gap in r²SCAN+rVV10 of a compound of Pb, Bi or Po can be far wider than the real one, as it is in PbTe and Bi₂Te₃.", "With spin–orbit coupling a gap in r²SCAN+rVV10 is usually too narrow, unless the bands are inverted, so it needn't be nearer the real one than the gap without."], "values": {"host_band_gap_eV": 1.16, "stable_charges": [4, 2, 0], "further_charges_may_be_stable": true, "transition_levels": [{"charges": "+4/+2", "above_valence_band_eV": 0.54, "below_conduction_band_eV": 0.62}, {"charges": "+2/0", "above_valence_band_eV": 0.56, "below_conduction_band_eV": 0.6}]}, "structure": {"cell": {"a": 4.135, "c": 29.173}, "sites": [["Bi", "3a", 0, 0, 0], ["Bi", "3a", 0, 0, 0.2097], ["Te", "3a", 0, 0, 0.3957], ["S", "3a", 0, 0, 0.6035], ["S", "3a", 0, 0, 0.829]], "relaxed_in": "r²SCAN+rVV10", "starting_structure": "a calculated one, made by putting other elements into a structure from the Materials Project or the Crystallography Open Database and relaxing it with the learned potential PET-OMat"}, "ground_state": {"method": "r²SCAN+rVV10", "program": "our DFT code", "energy_above_hull_meV_per_atom": 21, "magnetic_order": "none"}, "notes_on_the_results": {"notes": ["VASP then ran HSE06 on eight of the defect's structures and on the perfect cell, with the atoms held. Those are the states that were stable in r²SCAN or might become so, and the hybrid hasn't tested any other charge. The valence-band top is the perfect cell's highest level, moved by HSE06's own step from its k-point to the true top, and the gap of 1.2 eV is HSE06's by our DFT code. These values leave out spin–orbit coupling, which narrows the ground state's gap by 0.73 eV. The step from the perfect cell's highest filled level to the valence-band top is 0.23 eV, by two HSE06 runs in our DFT code on r²SCAN+rVV10's structures: the perfect supercell at its one k-point, and the crystal's own cell on a k-mesh. Having only one k-point shifts that level, usually downwards through the exact exchange, and counting the step from it cancels that error.", "As the Fermi level rises through the gap, the defect's charge goes from +4 to +2, then 0. (+4/+2) lies 0.54 eV above the valence-band top and 0.62 eV below the conduction-band bottom. It takes more than one electron at once (negative U), and there the charge +3 lies 0.25 eV higher. (+2/0) lies 0.56 eV above the valence-band top and 0.60 eV below the conduction-band bottom. It takes more than one electron at once (negative U), and there the charge +1 lies 0.36 eV higher. No negative state was found to be stable in the gap.", "At a charge of 0, it has 1 S at 2.02 Å, and one S atom has moved 0.9 Å away from it. At a charge of +2, it has 1 Te at 2.65 Å and 3 Bi at 2.71 to 2.77 Å, and one Te atom has moved 1.8 Å away from it. At a charge of +4, it has 1 Te at 2.63 Å and 3 Bi at 2.85 to 2.90 Å, and one Te atom has moved 2.6 Å away from it.", "The search stops at a charge of +4, though the defect has more electrons to lose. So a level may be missing where the Fermi level is low. At charges of +4, +2, 0 and −2, 19 of the structures began with this S exchanged with a nearby Te, or sharing its site. Low-lying results were relaxed at neighbouring charges too. The promising ones were relaxed with r²SCAN+rVV10 too, and were to count only where they lay over 0.05 eV below the best other structure. In VASP's runs with r²SCAN+rVV10, those led to a lower structure than the rest of the search did, by 1.15 eV at +4, 0.75 eV at +3, 0.46 eV at +2 and 0.15 eV at +1. At +2, +1 and 0 the hybrid was run both on the best of those structures and on the best other one, and took the lower by its own energies. At +4, +3, +2 and +1 this S has taken the place of one Te, and lies 0.38 to 0.93 Å from that site. So the defect is there really S on Te's site, with an interstitial Te 2.63 to 3.12 Å away. At +4 that Te has 4 S at 2.54 to 2.83 Å and 2 Te at 3.02 to 3.07 Å. No barrier between the forms was calculated, so a higher one may persist, with other levels. Not every stable charge has that form, and a level between two forms holds only in equilibrium, since the atoms have to change places. At +1 a structure with this S on Te's site and one with it as an ordinary interstitial are about equally low, so which of them the defect takes is uncertain. The distortions that might trap a carrier at +2 were sought only on the S and the atoms nearest it, which needn't include the displaced Te. Once this S has the site of one Te, and that atom lies about 4.1 Å away or more, the two are taken as separate defects, and aren't counted here. Those may together cost less."]}, "run_times": {"this_property": ["Our DFT code, r²SCAN single point, 2 runs (5 atoms): 4 s (100 k-points) and 9 s (338 k-points) on 4 vCPUs.", "Our DFT code, r²SCAN single point with band energies, 3 runs (5 atoms): from 5 s (200 k-points, bands at 7 k-points) to 20 s (200 k-points, bands at 104 k-points) on 4 vCPUs (Intel Xeon), summing to 31 s.", "Our DFT code, HSE06 single point with band energies (5 atoms, 121 k-points, bands at 4 k-points): 70 s on 16 vCPUs (Intel Xeon).", "Our DFT code, r²SCAN DFPT Γ-point phonons, permittivity and Born charges with their ground state (5 atoms, 200 k-points, 675-point k-mesh for the density and further k-points of its own for the field's response): 1.7 min on 4 vCPUs (AMD EPYC).", "pydefect, finite-size charge corrections, 63 runs: 1 to 5 s each on 4 vCPUs, summing to 3.1 min.", "Our DFT code, HSE06 single point of the perfect supercell for the step to the valence-band top (50 atoms, 1 k-point): 48 s on 16 vCPUs (Intel Xeon).", "Our DFT code, HSE06 single point with band edges for the step to the valence-band top (5 atoms, 147 k-points): 40 s on 16 vCPUs (Intel Xeon).", "Its runs, timed or not, include those on the perfect crystal, and the semilocal search for the defect's structures."]}}